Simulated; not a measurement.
{"formula": "CaCoIn4", "space_group": "Pmma", "property": "electric field gradients and quadrupole couplings", "method": {"name": "r²SCAN", "program": "dft", "known_error": "In our tests on 74 crystals, none a known magnet or with a U, 83 quadrupole couplings lay typically 10% from the measured ones, but small ones can be far off, and in four salts with nearly degenerate d orbitals Fe's Mössbauer splittings were mostly 1.6 to 3 times too large."}, "notes": ["The gradients are for atoms at rest. Vzz is the tensor's principal value of largest size. A coupling is the size of eQVzz/h, for the isotope's tabulated quadrupole moment Q (Stone, IAEA, INDC(NDS)-0833, 2021). A site's number counts its element's sites in the structure's order.", "Spin–orbit coupling is left out, which can move the gradients at and beside In. In our tests it moved some heavy elements' by next to nothing, and Bi's in Bi₂Se₃ by over half.", "The gradients are those of the magnetic state, whose order, uneven filling of the orbitals or slight distortion can give a site a gradient or an asymmetry that the structure's symmetry forbids. Where it makes a site's atoms differ, the largest is given. An NQR line leaves out the hyperfine field of that order, which would split it.", "The remaining notes are on the crystal's structure and ground state.", "r²SCAN puts the magnetic metals Cr, Fe and Co too low in energy beside many of their compounds, so one that has been made can seem unstable, most of all where that element is among its competing phases."], "caution": "Some of these results are doubtful; see the notes after them.", "structure": {"cell": {"a": 8.538, "b": 4.213, "c": 7.419}, "sites": [["Ca", "2e", 0.25, 0, 0.4009], ["Co", "2e", 0.25, 0, 0.8151], ["In", "2a", 0, 0, 0], ["In", "2f", 0.25, 0.5, 0.0645], ["In", "4j", 0.0701, 0.5, 0.6889]], "relaxed_in": "r²SCAN", "starting_structure": "a calculated one from the Open Quantum Materials Database"}, "values": {"sites": {"Ca": {"Vzz_1e21_V_per_m2": -1.84, "asymmetry": 0.91, "isotope": "43Ca", "quadrupole_coupling_size_MHz": 1.81, "highest_NQR_line_MHz": 0.355}, "Co": {"Vzz_1e21_V_per_m2": -0.56, "asymmetry": 0.91, "isotope": "59Co", "quadrupole_coupling_size_MHz": 5.68, "highest_NQR_line_MHz": 1.11}, "In1": {"Vzz_1e21_V_per_m2": -22.5, "asymmetry": 0.22, "Vzz_axis": "towards a neighbouring Co", "isotope": "115In", "quadrupole_coupling_size_MHz": 419, "highest_NQR_line_MHz": 69.6}, "In2": {"Vzz_1e21_V_per_m2": 6.74, "asymmetry": 0.44, "Vzz_axis": "along a", "isotope": "115In", "quadrupole_coupling_size_MHz": 126, "highest_NQR_line_MHz": 20.6}, "In3": {"Vzz_1e21_V_per_m2": 8.06, "asymmetry": 0.55, "Vzz_axis": "at 88° to its shortest bond (to Co)", "isotope": "115In", "quadrupole_coupling_size_MHz": 150, "highest_NQR_line_MHz": 24.4}}}, "ground_state": {"method": "r²SCAN", "program": "dft", "energy_above_hull_meV_per_atom": 57, "magnetic_order": "antiferromagnetic", "kind_of_order_is_decided_in_this_method": false}, "notes_on_the_results": {"notes": ["By Löwdin's projections, In1's p orbital along the axis of Vzz holds 0.85 electrons, and the two across it 0.63 each on average; In2's p orbital along the axis of Vzz holds 0.65 electrons, and the two across it 0.76 each on average; In3's p orbital along the axis of Vzz holds 0.68 electrons, and the two across it 0.78 each on average. These counts move charge from anions to cations, so they compare only between sites with like neighbours, and to about 0.03 electron. In our tests such counts followed large changes of a gradient, but not always those of about 10%.", "At Ca and Co, a coarser mesh of k-points may change the gradient by up to a quarter, or by 0.04 × 10²¹ V/m² where it is small.", "Where the asymmetry is near 1, Vzz's sign and axis say little.", "The remaining notes are on the crystal's structure and ground state.", "The magnetic order is undecided, since the lowest states are too close to rank with confidence. Only some starts reach its moments, and DFT often gives such a metal moments that the real one lacks, so this one's may not be real."]}, "run_times": {"this_property": ["r²SCAN single point with electric field gradients, 2 runs (24 atoms, spin-polarised): 76 s (180 k-points) and 1.9 min (360 k-points) on 16 vCPUs (AMD EPYC).", "r²SCAN single point (24 atoms, 180 k-points, spin-polarised): 83 s on 16 vCPUs (AMD EPYC).", "Together these used 73 vCPU-minutes."]}}